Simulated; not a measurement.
{"film": "amorphous In–Sn–Zn oxide (In:Sn:Zn = 4:1:1)", "defect": "a proton", "series": "Protons in whole cells of amorphous oxides, from film to film", "method": "Plane-wave PAW DFT in our DFT code, at the one k-point (¼, ¼, ¼) and at the film's own fixed lattice. r²SCAN found the structures, with the middle of a smooth cutoff at 330 eV in the searches and then at 540 eV. HSE06, DD-PBE0 and HISS are single points at those structures, at 510 eV. DD-PBE0 has 1/ε∞ = 0.248 of exact exchange, by the film's calculated ε∞, and HISS is a double range-separated hybrid. An even number of electrons was relaxed without spin, and then tested for a lower magnetic state in r²SCAN, but not in the hybrids. \"HSE06, relaxed\" has each structure converged again in HSE06. The search alone was at the k-point (½, ½, ½). A site is named by the metals about its O in the perfect film. The proton was relaxed from three starts on every O, and from more on the lower ones, with no anneal of the film. The hydride was relaxed in holes throughout the cell, and again about the lowest. A minimum or a hop wasn't kept if its atoms that move over 0.5 Å are 20 or more, and form a chain across the cell, and so join their own images. A glass can relax for good when it's disturbed. So at low or limiting minima the defect was undone and the film relaxed, and any gain of over 0.05 eV was added back there, and at each minimum that is nearer to that film than to the first. That test can miss a gain, so a low site may still owe some of its depth to one. It can also find a gain that a form hadn't taken, which puts that form too high. At −1, H was also searched throughout the cell as a hydroxyl beside two electrons that metals trap, mostly by drawing two metals together as the O between them made way, or by making room for a lone pair on any Sn, Sb or Ge. That search was at (¼, ¼, ¼), and passed over any form whose undoing left the glass itself lower. Each such form has its own correction for images. It had no hops, so how fast it arises is unknown. The table's energies are r²SCAN single points at 540 eV on the search's structures. An O's lowest minimum may also be one that the search for hops came upon, and the low sites were searched hardest. The cell's lowest were relaxed again at 540 eV. A formation energy has the Fermi level at the same method's conduction edge, with the atoms at rest, counts O from ½O₂ and H from ½H₂, and has Kumagai and Oba's correction for a charge's images, as the mean over the cell's converged structures at that charge. The level is the Fermi level at which the lowest forms that were found at the two charges tie, wherever they lie in the cell. It's counted from that edge, so one in the gap is negative. Lengths, charges and harmonic wavenumbers are r²SCAN's. A metal counts as bonded to O and to H within 2.65 and 2.45 Å for In, 2.6 and 2.35 Å for Sn and 2.5 and 2.25 Å for Zn. A bond to O is broken or made if it passes that by 0.15 Å on both sides.", "film's_making": "The film is modelled by 6 cubic and periodic cells of 150 atoms, with no surface and no hydrogen of their own. They're fully oxidised (In at +3, Sn at +4, Zn at +2), so no cation dopes them, and they have no carriers. A learned potential cooled each from a melt, at 30 K/ps from 1,900 to 700 K, at no pressure. Its cations began mixed at random, and cells so small can't show whether they would separate. r²SCAN relaxed the cells to zero pressure, though a cube keeps a shear stress, mostly of 1 to 2 GPa, and aged them: it put a vacancy (neutral, and +2) or a proton at each O, or a hydride beside each metal atom, relaxed, undid that and relaxed again, and kept forms that were over 0.04 eV lower with no O–O or metal–metal bond. A wider search can still find lower ones. A sputtered or ALD film isn't made so, and its structure may differ.", "known_errors": "The following tests are of the same methods in amorphous In–Ga–Zn oxides, and not in this film. In six cells of different compositions, r²SCAN's search for the proton went on with more starts at every O and about 70% more hops, which lowered the lowest site in one, by 0.06 eV. An anneal by a learned potential, of 32 ps at up to 900 K, then led to a deeper site in two, by 0.12 and 0.18 eV (9 and 15% of the long-range barrier), or in all six, by up to 0.5, if changes that span the cell count. None of those cells was of lowered density. Some of a site's depth in a hybrid may be a gain of the film's that r²SCAN lacks. The remaining tests were of defects at single sites in such films. Forms in five compositions were relaxed again in cells eight times as large, in r²SCAN at the lower cutoff and with no new search. Some bare vacancies then gave their electrons to the band, and fell by 0.4 to 1.5 eV (30% of r²SCAN's gap or more), so the small cell can hold forms that a film wouldn't. They were all three neutral ones whose filled level lay within 0.3 eV of the conduction edge, three of 13 from there to 0.7, and seven of nine at +1 within 0.6, but none of 13 deeper forms. With electrons kept at the defect, 39 levels moved by 0.05 eV (root mean square; 4% of that gap), and 81 formation energies by 0.06, but 20 others, in which more than five atoms move over 0.5 Å, by 0.18 (15%). At the same structures, 16 r²SCAN levels differed in VASP by 0.04 eV, and 40 formation energies by 0.07 (root mean squares; 3 and 5% of the gap). From each method's conduction edge, 29 levels lay on average 0.57 eV higher in r²SCAN than in the RPA with G₀W₀'s edge, and 0.40 higher in HSE06 (19 and 14% of G₀W₀'s gap). DD-PBE0's and HISS's differed from the RPA's by 2 and 5% of it (root mean squares), though their gaps are 17% wider. Those tests were made before the hydroxyl was searched at −1. With about twice the starts its energy stayed within 0.05 eV at 17 of 24 sites, fell at six, by up to 0.3 eV (about 25% of r²SCAN's gap), and rose at one, by 0.4. A site then also starts from the whole cell's other minima, which lowered about one in eight, by a median of 0.3 eV and up to 1.2. Others may be missed by as much. In cells eight times as large, 20 forms with two electrons trapped beside one H were relaxed again too. Five of the nine whose filled level lay over r²SCAN's conduction edge or within 0.3 eV of it gave them to the band, but none of 11 deeper ones. With their electrons kept, their levels moved by 0.05 eV (root mean square; 3% of r²SCAN's gap). With the hydroxyl, 13 r²SCAN levels differed in VASP by 0.02 eV (2% of the gap), and 11 lay on average 0.57 eV over the RPA's, HSE06's 0.36 over, DD-PBE0's 0.04 under and HISS's 0.06 over (19, 12, 1 and 2% of G₀W₀'s gap). The correction for images puts its whole charge at the H, which by a model of two point charges lowers its level by about 0.02 eV.", "lab_check": "Nothing that this method gives for defects in this film has been checked against measurements. Against six measured amorphous oxides with Sn or Mg, HSE06's gaps were on average 31% too narrow, and HISS's and DD-PBE0's 12 and 15% off (root mean squares). What follows is of the same method in oxides of In, Ga and Zn alone. We found no measured thermodynamic level or formation energy of this defect in an amorphous film, so those and their trends with composition are unchecked. r²SCAN and HSE06 make H a shallow donor in crystalline ZnO, In₂O₃ and β-Ga₂O₃, as H or muonium is observed to be, while DD-PBE0 and HISS put its (+1/−1) level 0.3 eV under β-Ga₂O₃'s conduction edge. In dense amorphous InGaZnO₄ each method makes the lowest H⁺ stabler than the lowest H⁻ up to the conduction edge, in all eight cells, and in HSE06 no neutral atom was stable at any of 58 sites, as measured carriers and muons imply. A hydroxyl beside two trapped electrons, which was searched after that check, is stabler than the cell's lowest H⁺ at the edge in one of them in DD-PBE0 and HISS, and in none in r²SCAN or HSE06. With no bar set, H⁻'s filled level there (at the 50 or so sites where it stood out from the valence band) was on average 27% shallower in HSE06 than a measured state that grows with H but may be OH's, and 3 to 6% deeper in HISS and DD-PBE0. Five of hydrogen's harmonic wavenumbers in crystalline ZnO and In₂O₃ were 5.3% from measured ones in r²SCAN (root mean square, with the stretches' anharmonicity taken out), which just misses our bar of 5%. HSE06's gap of amorphous InGaZnO₄ is 21% under measured ones, and DD-PBE0's and HISS's are 8 to 9% over.", "cell": {"name": "cell 3", "atoms": "In40 Sn10 Zn10 O90", "side_Å": 12.41, "film's_density_g/cm³": 6.72, "defects_per_cm³": "5e+20"}, "table_in_r²SCAN": {"columns": "the O and its metals; and at its lowest minimum, H's distances to that O and to the next in Å, the furthest move of an atom of the film in Å, and the energy. Energies are in eV, over the table's lowest.", "rows": ["60 In2Sn2 0.977 1.82 0.8 1.45", "61 Sn2Zn 1.010 1.59 0.6 1.22", "62 In2Sn 1.011 1.63 0.8 0.57", "63 In2SnZn 0.985 1.68 1.5 0.62", "64 In2Sn 1.013 1.63 0.8 0.63", "65 In3Zn 0.971 2.32 1.0 0.31", "66 In3Zn 1.002 1.67 0.4 0.56", "67 In2SnZn 1.009 1.54 0.7 0.93", "68 InSn2 0.975 2.33 0.6 1.25", "69 In2SnZn 1.007 1.67 0.8 1.13", "70 In3Sn 0.979 1.84 0.4 1.28", "71 In3Zn 1.003 1.61 0.8 0.29", "72 In2Sn2 1.035 1.41 0.4 1.54", "73 In3 0.990 1.79 0.7 0.57", "74 In2Sn 0.974 2.29 0.5 0.40", "75 In3Zn 0.972 2.21 0.7 1.04", "76 In3Zn 1.012 1.64 0.9 0.59", "77 In2Zn 0.972 1.87 0.3 0.41", "78 InSnZn 0.990 1.77 0.5 1.08", "79 InSnZn2 0.989 1.73 0.4 1.14", "80 In2SnZn 0.983 1.83 0.9 0.75", "81 InSn2 0.979 2.16 0.3 1.70", "82 In3Sn 1.041 1.47 0.9 0.71", "83 In2Sn 0.983 1.79 1.6 0.34", "84 In2Zn2 0.973 1.96 0.8 0.34", "85 Sn3 1.037 1.51 0.7 1.01", "86 In2SnZn 1.028 1.48 0.8 0.91", "87 In2SnZn 1.010 1.64 0.6 1.06", "88 In3Zn 0.988 1.67 0.4 1.04", "89 InSn2 0.982 1.92 0.7 0.83", "90 In3 0.980 1.87 0.2 0.80", "91 In4 1.007 1.62 0.8 0.60", "92 In4 0.989 1.95 0.5 1.64", "93 In4 1.015 1.56 1.0 1.11", "94 InSnZn 0.969 2.39 0.6 1.28", "95 In2Zn 0.987 1.86 1.0 0.29", "96 In3Zn 0.980 1.86 0.5 1.09", "97 In2Sn 1.012 1.60 0.8 0.41", "98 InSnZn 0.978 1.91 0.4 0.93", "99 In2Sn 0.980 2.24 0.6 1.07", "100 InSn2Zn 1.001 1.63 0.8 1.10", "101 InSn2Zn 0.974 2.51 0.6 1.72", "102 In3 1.000 1.82 0.5 0.26", "103 In3Zn 0.972 2.19 1.0 0.67", "104 In3Sn 0.983 1.86 0.6 0.72", "105 In2Sn 0.989 1.78 0.8 0.47", "106 In3Zn 0.991 1.84 1.1 0.31", "107 InSn2Zn 1.023 1.65 0.5 1.33", "108 In3Sn 0.993 1.63 1.0 0.39", "109 In3Zn 1.018 1.59 1.0 0.56", "110 InSn3 1.029 1.55 0.3 1.79", "111 In2SnZn 0.985 2.01 0.8 1.11", "112 In4 1.035 1.39 1.0 0.00", "113 In3Zn 0.974 2.21 0.6 0.71", "114 In3 1.029 1.46 0.9 0.18", "115 InSn2Zn 0.982 1.86 0.3 1.62", "116 In2Zn2 1.018 1.58 0.6 0.81", "117 In3Zn 1.016 1.58 0.4 1.16", "118 In4 1.052 1.44 0.8 1.05", "119 In4 0.982 1.89 0.4 1.23", "120 In3Zn 1.030 1.52 0.9 0.39", "121 In4 1.012 1.58 0.7 0.65", "122 In3Zn 0.967 2.30 0.7 0.51", "123 In2Sn 0.998 1.68 0.8 0.91", "124 In4 0.983 1.79 0.8 0.08", "125 In4 1.001 1.65 0.4 0.46", "126 InSnZn 1.016 1.53 0.8 0.87", "127 In3Zn 0.976 1.93 0.8 0.35", "128 In4 1.020 1.49 0.8 0.45", "129 In3Zn 0.982 1.85 0.8 0.62", "130 In3Zn 1.043 1.46 0.9 1.01", "131 In3Sn 0.983 2.12 0.8 1.69", "132 In3Sn 1.039 1.47 1.0 0.90", "133 In3Sn 1.013 1.57 0.2 0.87", "134 In2 0.973 1.93 0.4 0.71", "135 In3Zn 0.967 2.50 0.6 0.66", "136 In4 0.973 2.03 0.3 0.95", "137 In2SnZn 0.988 1.65 0.8 0.64", "138 In3Zn 0.971 2.54 0.6 1.35", "139 In2Sn 0.999 1.71 0.6 0.19", "140 In2Sn 1.005 1.61 0.9 0.57", "141 In4 1.029 1.51 0.5 1.63", "142 In3Zn 0.986 1.85 0.7 0.83", "143 In3 0.989 1.94 0.3 0.18", "144 In3Sn 1.008 1.66 0.3 1.30", "145 In3Zn 1.034 1.49 0.7 1.02", "146 In4 0.975 2.05 1.0 0.90", "147 In3Sn 0.991 1.71 0.7 0.86", "148 In3Zn 1.022 1.47 0.7 0.91", "149 In3Zn 1.025 1.49 1.0 0.70"], "mean_eV": 0.84, "standard_deviation_eV": 0.42, "mean_by_metals_eV": {"In3": "0.40 at 5 sites", "In2Sn": "0.56 at 10 sites", "In3Zn": "0.73 at 23 sites", "In4": "0.83 at 13 sites", "In2SnZn": "0.89 at 8 sites", "In3Sn": "0.97 at 9 sites", "InSnZn": "1.04 at 4 sites", "InSn2": "1.26 at 3 sites", "InSn2Zn": "1.44 at 4 sites"}}, "cell's_gap_eV": {"r²SCAN": 0.91, "HSE06": 1.93, "DD-PBE0": 2.6, "HISS": 2.84, "HSE06, relaxed": 2.03}, "lowest_at_charge_+1": [{"site": "O 112 (In4)", "its_metals_in_the_perfect_film_(and_how_many_O_each_has)": "In at 2.14 Å (6 O), In at 2.19 Å (6 O), In at 2.21 Å (5 O), In at 2.23 Å (5 O)", "hydrogen_is": "a hydroxyl", "hydrogen": [{"nearest_O_Å": 1.035, "next_O_Å": 1.38, "between_those_O_Å": 2.42, "nearest_O's_metals": "In at 2.18 Å (5 O), In at 2.21 Å (6 O), In at 2.28 Å (6 O)", "Bader_charge_e": 0.62}], "H's_wavenumbers_cm⁻¹": [2360, 1338, 1225], "film's_change": {"furthest_move": "In by 1.00 Å", "move_over_0.5_Å": "3 In and 2 O", "bonds_broken": "3 In–O and 1 Zn–O", "bonds_made": "5 In–O"}, "atoms_within_3.5_Å_xyz": "H 0.00 0.00 0.00; O -0.25 -0.85 -0.53; O 0.35 1.15 0.68; In 1.64 -0.83 -1.63; In 0.37 -2.15 1.15; O -1.42 -0.91 1.82; In -0.91 2.29 -0.77; In -2.46 -1.06 -0.04; O 2.28 -1.48 0.35; O -2.56 1.09 0.06; In -1.41 1.35 2.02; Sn 2.14 2.06 0.56; O -0.94 1.26 -2.62; O 2.64 1.03 -1.23; O 0.25 -1.80 -2.97", "formation_energy_eV": {"r²SCAN": -1.72, "HSE06": -1.7, "DD-PBE0": -1.4, "HISS": -1.46, "HSE06, relaxed": -1.65}}, {"site": "O 124 (In4)", "its_metals_in_the_perfect_film_(and_how_many_O_each_has)": "In at 2.11 Å (6 O), In at 2.19 Å (6 O), In at 2.28 Å (7 O), In at 2.42 Å (6 O)", "hydrogen_is": "a hydroxyl", "hydrogen": [{"nearest_O_Å": 0.983, "next_O_Å": 1.79, "between_those_O_Å": 2.76, "nearest_O's_metals": "In at 2.15 Å (6 O), In at 2.29 Å (7 O), In at 2.35 Å (5 O)", "Bader_charge_e": 0.6}], "H's_wavenumbers_cm⁻¹": [3331, 1050, 943], "film's_change": {"furthest_move": "In by 0.77 Å", "move_over_0.5_Å": "3 In and 1 O", "bonds_broken": "5 In–O and 2 Zn–O", "bonds_made": "4 In–O"}, "atoms_within_3.5_Å_xyz": "H 0.00 0.00 0.00; O 0.86 -0.44 0.18; O -1.58 0.57 -0.62; O -1.39 -0.91 1.82; In 0.88 -2.00 -1.31; In -0.34 2.34 -0.96; O 0.05 2.40 1.19; Sn -2.48 -1.05 0.15; O 1.41 1.45 -1.97; In 0.92 -1.75 2.06; O -1.27 -2.42 -0.86; In -1.00 1.08 2.50; In 2.77 0.57 -0.74; O 0.89 0.06 3.21", "formation_energy_eV": {"r²SCAN": -1.64, "HSE06": -1.77, "DD-PBE0": -1.47, "HISS": -1.74, "HSE06, relaxed": -1.68}}], "lowest_H⁻_at_charge_−1,_from_152_starts": [{"hydrogen_is": "H on metal", "hydrogen": [{"nearest_O_Å": 2.486, "its_metals": "In at 1.82 Å (5 O), In at 1.91 Å (4 O)", "Bader_charge_e": -0.42}], "H's_wavenumbers_cm⁻¹": [1667, 731, 704], "film's_change": {"furthest_move": "O by 0.75 Å", "move_over_0.5_Å": "4 O and 1 In", "bonds_broken": "3 In–O and 1 Zn–O", "bonds_made": "3 In–O"}, "atoms_within_3.5_Å_xyz": "H 0.00 0.00 0.00; In 0.84 -1.08 -1.20; In 0.12 0.57 1.82; O -1.27 -0.93 1.92; O 1.26 0.97 -2.00; O 1.65 1.86 1.16; O -1.00 -2.47 -0.87; O 2.74 -1.05 -0.16; O -2.69 1.40 0.26; O -1.88 0.93 -2.43; O 1.77 -0.41 2.84; In 2.71 1.88 -0.76; Zn -1.92 -2.69 0.91; O -1.15 2.14 2.45", "formation_energy_eV": {"r²SCAN": 1.31, "HSE06": 1.08, "DD-PBE0": 0.78, "HISS": 0.45, "HSE06, relaxed": 1.03}}, {"hydrogen_is": "H on metal", "hydrogen": [{"nearest_O_Å": 2.336, "its_metals": "In at 1.77 Å (5 O), In at 2.12 Å (5 O)", "Bader_charge_e": -0.4}], "H's_wavenumbers_cm⁻¹": [1664, 707, 521], "film's_change": {"furthest_move": "O by 0.85 Å", "move_over_0.5_Å": "3 O", "bonds_broken": "2 In–O", "bonds_made": "2 In–O"}, "atoms_within_3.5_Å_xyz": "H 0.00 0.00 0.00; In 0.68 -0.99 -1.30; In -0.01 0.70 2.00; O -1.41 -0.81 1.68; O 1.46 1.92 1.05; O 1.09 1.05 -2.20; O 2.68 -0.92 -0.40; O -1.16 -2.42 -1.04; O 1.75 -0.40 2.66; O -2.87 1.48 0.03; In 2.51 1.91 -0.91; Zn -2.05 -2.65 0.74; O -2.02 0.99 -2.65; O -1.36 2.34 2.18", "formation_energy_eV": {"r²SCAN": 1.42, "HSE06": 1.18, "DD-PBE0": 0.88, "HISS": 0.56, "HSE06, relaxed": 1.14}}], "level_(+1/−1)_with_H⁻_alone_at_−1,_from_the_conduction_edge_eV": {"r²SCAN": 1.51, "HSE06": 1.42, "DD-PBE0": 1.12, "HISS": 1.1, "HSE06, relaxed": 1.36}, "methods_agree_on_its_sign": true, "lowest_hydroxyls_beside_two_trapped_electrons_at_charge_−1,_from_373_starts": [{"hydrogen_is": "a hydroxyl", "hydrogen": [{"nearest_O_Å": 0.976, "next_O_Å": 2.1, "between_those_O_Å": 3.03, "nearest_O's_metals": "Sn at 2.20 Å (6 O), Zn at 2.21 Å (5 O), In at 2.33 Å (5 O)", "Bader_charge_e": 0.59}], "trapped_electrons": {"of_the_highest_filled_level": "Sn with 4 O has 18% (and gains 0.75 e), Sn with 5 O has 9% (and gains 0.39 e)", "closest_of_those_metals": "Sn–Sn at 2.84 Å, against 3.77 in the perfect film"}, "H's_wavenumbers_cm⁻¹": [3542, 996, 790], "film's_change": {"furthest_move": "Sn by 1.72 Å", "move_over_0.5_Å": "1 Sn, 5 O and 1 In", "bonds_broken": "2 In–O, 4 Sn–O and 1 Zn–O", "bonds_made": "5 In–O and 1 Sn–O"}, "atoms_within_3.5_Å_xyz": "H 0.00 0.00 0.00; O -0.75 0.62 0.09; O 1.11 -1.77 0.17; Zn -1.30 -0.03 2.13; O 0.64 -0.26 2.56; In -2.43 -0.50 -1.07; Sn -0.10 2.71 0.30; O 1.83 2.15 0.23; O -1.78 -1.83 1.30; Sn 2.33 -0.82 1.51; O 1.82 0.37 -2.26; O -1.14 -0.23 -2.73; Zn 0.24 1.25 -2.80; In 2.05 -1.68 -1.84; In -0.30 -3.24 0.74; O 3.38 -0.55 -0.38", "formation_energy_eV": {"r²SCAN": 0.63, "HSE06": 0.46, "DD-PBE0": 0.17, "HISS": 0.04, "HSE06, relaxed": 0.42}, "notes": ["Here, in r²SCAN, the highest filled level lies over the conduction edge or within 0.3 eV of it, so in a larger cell the band may take its electrons.", "The film doesn't go back once this form is undone, but in r²SCAN stays 0.91 eV over where it began, which could hide a gain of its own."]}, {"hydrogen_is": "a hydroxyl", "hydrogen": [{"nearest_O_Å": 0.974, "next_O_Å": 2.02, "between_those_O_Å": 2.99, "nearest_O's_metals": "Zn at 2.02 Å (5 O), In at 2.39 Å (6 O), In at 2.41 Å (6 O)", "Bader_charge_e": 0.57}], "trapped_electrons": {"of_the_highest_filled_level": "Sn with 3 O has 24% (and gains 0.98 e)"}, "H's_wavenumbers_cm⁻¹": [3547, 909, 857], "film's_change": {"furthest_move": "O by 1.30 Å", "move_over_0.5_Å": "8 O, 1 Sn and 3 In", "bonds_broken": "7 In–O, 2 Sn–O and 2 Zn–O", "bonds_made": "10 In–O and 1 Sn–O"}, "atoms_within_3.5_Å_xyz": "H 0.00 0.00 0.00; O -0.80 0.00 0.55; O 1.57 -0.21 -1.26; Zn -1.12 -1.92 1.08; O 1.30 1.85 1.24; Sn 1.15 2.33 -0.69; In 0.31 0.54 2.63; In -2.53 0.19 -1.09; O 2.05 -0.58 1.92; In 2.34 -1.77 -0.01; In 0.35 -0.84 -2.84; O 0.63 -2.88 0.81; O -2.33 -1.96 -0.65; O -1.82 2.03 -1.78", "formation_energy_eV": {"r²SCAN": 0.8, "HSE06": 0.48, "DD-PBE0": 0.18, "HISS": 0.01, "HSE06, relaxed": 0.41}, "notes": ["Here, in r²SCAN, the highest filled level lies over the conduction edge or within 0.3 eV of it, so in a larger cell the band may take its electrons.", "The film doesn't go back once this form is undone, but in r²SCAN stays 0.54 eV over where it began, which could hide a gain of its own."]}, {"hydrogen_is": "a hydroxyl", "hydrogen": [{"nearest_O_Å": 0.974, "next_O_Å": 2.11, "between_those_O_Å": 2.84, "nearest_O's_metals": "Zn at 2.13 Å (4 O), In at 2.31 Å (5 O), In at 2.45 Å (7 O)", "Bader_charge_e": 0.57}], "trapped_electrons": {"of_the_highest_filled_level": "In with 3 O has 22% (and gains 0.67 e), In with 5 O has 12% (and gains 0.35 e)", "closest_of_those_metals": "In–In at 2.70 Å, against 3.07 in the perfect film"}, "H's_wavenumbers_cm⁻¹": [3598, 840, 763], "film's_change": {"furthest_move": "O by 1.39 Å", "move_over_0.5_Å": "4 O and 2 In", "bonds_broken": "5 In–O", "bonds_made": "3 In–O"}, "atoms_within_3.5_Å_xyz": "H 0.00 0.00 0.00; O 0.42 -0.12 0.87; O -1.58 1.24 -0.62; Zn -0.34 1.76 1.53; In -1.29 -1.12 2.06; O -0.51 -2.59 0.71; O 0.52 0.15 -2.77; In 1.74 -2.17 0.78; O -2.03 0.86 2.03; Zn -0.63 -2.69 -1.19; In -1.64 0.56 -2.62; O 1.40 -2.59 -1.21; In 3.22 1.13 0.12; In -3.43 0.51 0.23", "formation_energy_eV": {"r²SCAN": 0.87, "HSE06": 0.58, "DD-PBE0": 0.29, "HISS": 0.17, "HSE06, relaxed": 0.49}, "notes": ["Here, in r²SCAN and HSE06, the highest filled level lies over the conduction edge or within 0.3 eV of it, so in a larger cell the band may take its electrons."]}], "that_level_with_the_lower_of_H⁻_and_a_hydroxyl_beside_two_trapped_electrons_eV": {"r²SCAN": 1.17, "HSE06": 1.11, "DD-PBE0": 0.82, "HISS": 0.88, "HSE06, relaxed": 1.05}, "methods_agree_on_that_one's_sign": true, "note_on_it": "In r²SCAN it rests on a shallow trap, whose electrons the band may take in a larger cell.", "notes": ["The defect was undone at 34 minima of charge +1, and the film gained under 0.05 eV at each."], "run_times": ["rough r²SCAN relaxations of a search, in our DFT code, 171 runs (150 to 151 atoms): 93 to 2,621 s each on 4 vCPUs (AMD EPYC, Intel Xeon).", "r²SCAN single points at the search's sites, with the search for lower states, in our DFT code, 4 runs (151 atoms): 78 to 104 s each on one H100.", "r²SCAN relaxation and single point, in our DFT code, 18 runs (150 to 151 atoms): 138 to 1,087 s each on 8 vCPUs (AMD EPYC, Intel Xeon).", "single points in HSE06, DD-PBE0, HISS, with the search for lower states, in our DFT code, 26 runs (150 to 151 atoms): 35 to 86 s each on one H100.", "HSE06 relaxation and single point, in our DFT code, 16 runs (150 to 151 atoms): 20 to 40 s each on one H100.", "single points in r²SCAN, HSE06, DD-PBE0, HISS, with the search for lower states, in our DFT code (150 atoms): 98 s on one H100.", "single points in HSE06, with the search for lower states, in our DFT code (150 atoms): 40 s on one H100.", "the whole cell's rough r²SCAN force constants, by finite differences, in our DFT code, 14 runs (151 atoms): 112 to 164 s each on one H100.", "the whole cell's rough r²SCAN force constants, by finite differences, in our DFT code, 3 runs (151 atoms): 1,441 to 2,039 s each on 16 vCPUs (AMD EPYC, Intel Xeon).", "r²SCAN saddle search and single point, in our DFT code, 10 runs (151 atoms): 171 to 810 s each on 8 vCPUs (AMD EPYC, Intel Xeon).", "HSE06 saddle search and single point, in our DFT code, 8 runs (151 atoms): 27 to 47 s each on one H100.", "HSE06 saddle search and single point, in our DFT code (151 atoms): 1,137 s on 16 vCPUs (Intel Xeon).", "the molecule H₂ in each method, in our DFT code (2 atoms): 56 s on one H200.", "r²SCAN force constants by finite differences, in our DFT code, 12 runs (151 atoms): 134 to 1,212 s each on 8 vCPUs (AMD EPYC, Intel Xeon)."]}